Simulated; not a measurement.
{"formula": "Al2(PO4)(OH)3", "space_group": "C2/m", "property": "Seebeck coefficient against doping and temperature", "of": {"carriers": "holes"}, "method": {"name": "Boltzmann equation at a constant relaxation time, on r²SCAN's bands with spin–orbit coupling", "program": "The DFT code and BoltzTraP2 26.3.1", "known_error": "In our only tests with gaps over 1 eV in r²SCAN, on three oxides and TiCoSb, whose gaps reach 2.2 eV, it fell short of all 14 measured coefficients, typically by a third."}, "notes": ["BoltzTraP2 interpolated the bands from 148 k-points that symmetry leaves distinct, and misses further points near the edges by about 1 meV.", "Each mass is that of one parabolic band with as many holes and the same conductivity or Seebeck coefficient.", "The values without an axis are for grains of all orientations side by side. In so low a symmetry the axes are the conductivity's principal ones, which are found anew at each doping and temperature.", "While one sign of carrier conducts, the coefficient depends on how the relaxation time changes with energy, and not on its length. The second set of values has scattering in proportion to the density of states, which in doped crystals missed measurements by more, nearly always falling short, and sometimes had the wrong sign.", "Doping only moves the Fermi level in the static crystal's bands, which is crude at 10²¹ per cm³. Phonon drag and polarons are left out, and whether the crystal can be so doped or so heated isn't calculated.", "The remaining notes are on the crystal's structure and ground state.", "The gap in r²SCAN is typically 20 to 30% too narrow, by our tests."], "caution": "Some of these results are doubtful; see the notes after them.", "structure": {"cell": {"a": 13.173, "b": 8.016, "c": 5.071, "beta": 112.35}, "sites": [["Al", "4g", 0, 0.1989, 0], ["Al", "4i", 0.1868, 0, 0.9735], ["H", "4i", 0.1309, 0, 0.3977], ["H", "8j", 0.1037, 0.2497, 0.6786], ["P", "4i", 0.3508, 0, 0.6226], ["O", "4i", 0.0864, 0, 0.1949], ["O", "4i", 0.2549, 0, 0.7244], ["O", "4i", 0.3028, 0, 0.2943], ["O", "8j", 0.0801, 0.3423, 0.2855], ["O", "8j", 0.105, 0.1813, 0.8367]], "relaxed_in": "r²SCAN", "starting_structure": "a calculated one from the Materials Project"}, "values": {"net_doping_per_cm3": [1e+18, 1e+19, 1e+20, 1e+21], "seebeck_coefficient_microvolt_per_K": {"300 K": [713, 515, 318, 130], "600 K": [781, 583, 385, 190], "900 K": [822, 624, 425, 229]}, "seebeck_coefficient_with_scattering_by_density_of_states_microvolt_per_K": {"300 K": [674, 476, 279, 94], "600 K": [749, 550, 352, 159], "900 K": [793, 595, 397, 201]}, "seebeck_coefficient_by_axis_microvolt_per_K": {"best conducting": {"300 K": [719, 521, 324, 134], "600 K": [775, 576, 378, 179], "900 K": [802, 604, 405, 205]}, "second": {"300 K": [688, 489, 291, 100], "600 K": [769, 571, 374, 189], "900 K": [841, 643, 446, 260]}, "third": {"300 K": [800, 602, 405, 210], "600 K": [854, 655, 456, 248], "900 K": [870, 671, 472, 265]}}, "conductivity_over_relaxation_time_1e18_per_ohm_m_s": {"300 K": [0.0073, 0.073, 0.72, 6.2], "600 K": [0.0051, 0.051, 0.51, 4.6], "900 K": [0.0039, 0.039, 0.38, 3.6]}, "conductivity_over_relaxation_time_by_axis_1e18_per_ohm_m_s": {"best conducting": {"300 K": [0.014, 0.14, 1.4, 12], "600 K": [0.0097, 0.096, 0.95, 8.6], "900 K": [0.0069, 0.069, 0.68, 6.2]}, "second": {"300 K": [0.0072, 0.071, 0.69, 5.2], "600 K": [0.0042, 0.042, 0.41, 3.5], "900 K": [0.0032, 0.032, 0.32, 3.0]}, "third": {"300 K": [0.0011, 0.011, 0.12, 1.4], "600 K": [0.0016, 0.016, 0.16, 1.6], "900 K": [0.0016, 0.016, 0.16, 1.5]}}, "fermi_level_below_the_valence_band_top_eV": {"300 K": [-0.16, -0.1, -0.04, 0.04], "600 K": [-0.37, -0.26, -0.14, 0.0], "900 K": [-0.61, -0.43, -0.25, -0.06]}, "conductivity_mass_in_electron_masses": {"300 K": [3.8, 3.8, 3.9, 4.5], "600 K": [5.5, 5.5, 5.6, 6.1], "900 K": [7.3, 7.3, 7.3, 7.9]}, "seebeck_mass_in_electron_masses": {"300 K": [5.5, 5.5, 5.4, 5.0], "600 K": [4.6, 4.6, 4.6, 4.4], "900 K": [4.2, 4.2, 4.2, 4.1]}, "highest_power_factor_over_relaxation_time_1e10_W_per_m_K2_s": {"300 K": 11, "600 K": 16, "900 K": 19}, "doping_at_that_power_factor_per_cm3": {"300 K": 6e+20, "600 K": 1e+21, "900 K": 1e+21}, "seebeck_coefficient_at_that_power_factor_microvolt_per_K": {"300 K": 174, "600 K": 190, "900 K": 229}, "gap_of_these_bands_eV": 6.19}, "ground_state": {"method": "r²SCAN", "program": "dft", "energy_above_hull_meV_per_atom": 0, "magnetic_order": "none"}, "notes_on_the_results": {"notes": ["The bands have a gap of 6.19 eV, against a gap of 6.19 eV without spin–orbit coupling.", "Within 0.3 eV of their top, the valence bands have maxima at Γ (one valley), at Γ (one valley, 0.09 eV lower) and at the zone-boundary point k = (0, 0, 0.5) (one valley, 0.15 eV lower). Here k is in the reciprocal axes of the conventional cell. Valleys with a barrier of under 15 meV between them count as one.", "The highest power factor is sought among the dopings of 10¹⁷ to 10²¹ per cm³ that give the coefficient the carriers' own sign, and leave the Fermi level within 0.5 eV of the gap. At 600 and 900 K it is still rising at one of those limits."]}, "run_times": {"this_property": ["r²SCAN+SOC single point with band energies, 3 runs (26 atoms, 36 k-points): from 16 s (bands at 18 k-points) to 23 s (bands at 106 k-points) on 16 vCPUs (AMD EPYC), summing to 58 s.", "BoltzTraP2, band interpolation and Boltzmann transport (26 atoms, 10 bands, 148 irreducible k-points): 6 s on 4 vCPUs (AMD EPYC).", "BoltzTraP2, band interpolation and search for valleys (26 atoms, 10 bands, 148 irreducible k-points): 3 s on 4 vCPUs (AMD EPYC).", "Together these used 16 vCPU-minutes."]}}